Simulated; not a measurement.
{"material": "HfO2 with Cr on 12.5% of the cation sites and compensating vacancies on 3.12% of the O sites, stress-free", "wanted": "its permittivity, stiffness and piezoelectric constants", "series": ["HfO2 with 4 X on cation sites and 2 anion vacancies, in a cell of 32 formula units, stress-free: the element X changes", "Fluorite oxides with 4 Cr on cation sites and 2 anion vacancies, in a cell of 32 formula units, stress-free: the host changes", "HfO2 with 2n Cr on cation sites and n anion vacancies, in a cell of 32 formula units, stress-free: the number n changes"], "method": "Plane-wave PAW DFT in our DFT code, at 0 K, in a neutral periodic cell of 32 formula units, Hf28Cr4O62, with a smooth cutoff centred at 570 eV (510 in HSE06). Structures were searched with the learned potential PET-MAD, and relaxed on the forces of r²SCAN+rVV10. The cations are in one fixed quasi-random arrangement. Vacancies and guest anions are on the lowest sites that a search of each stress-free phase found. The search for the tetragonal phase leans against forms in which Hf and Zr lose their eighth bond, so such a form can lie lower. The cell's edges are relaxed and its angles held, but for the monoclinic one. The moments of Cr start high and parallel, and there is no Hubbard U. Values in r²SCAN, PBEsol, LDA and HSE06 are each relaxed again in that functional, on its own lattice. Gaps are between the last filled and the first empty level on four k-points that include Γ, after a search for lower electronic states. Optical permittivities and Born charges are by perturbation theory, on k-points that our DFT code refines. The ions' harmonic response, the stiffness and the Berry phases are by finite differences on the k-point (¼, ¼, ¼), and in HSE06 on those four points.", "definitions": "Permittivities are relative and at fixed strain, stiffnesses are at fixed field, and piezoelectric constants are the proper ones. All are those of one domain, with no part from moving walls, hopping defects or a change of phase. Axes 1, 2 and 3 are x, y and z, which lie along or near each cell's a, b and c. In the polar phase a is the long axis, and c points along the polarisation as counted from the fluorite structure. The tetragonal phase has a cell like the fluorite's, and its fourfold axis is that of its largest shift, which is usually a. d33f is along c, with the plane across it clamped. A mean is a third of the trace. The effective polar frequency is that at which one vibration with all the Born charges' strength would give the ions' part of the permittivity. The shifts are means along axis 3, for a field or a strain along it, and linearity is tested only there. Coordinations are Hoppe's effective ones.", "known_errors": ["Mean errors of r²SCAN+rVV10 against measurements at room temperature, with marks that were set beforehand: monoclinic and polar fluorites' static permittivity, 17% on 4 values (mark 25%); bulk yttria-stabilised zirconia's static permittivity, 21% on 4 values (mark 20%) and 44% on 1 change with doping, which misses; doped tetragonal and cubic films' static permittivity, 41% on 6 values (mark 25%), which misses; yttria-stabilised zirconia's optical permittivity, 9% on 1 value (mark 10%).", "For HfO2 and its alloys alone, the sizes were off by these amounts: static permittivity −31 to +145% (8 values).", "For ZrO2 and its alloys alone, the sizes were off by these amounts: static permittivity −11 to +27% (6 values); optical permittivity +9% (1 value).", "Laboratories differ by up to about half on these permittivities. Stiffnesses, piezoelectric constants, strained films and uncompensated vacancies weren't checked against measurements.", "Against denser k-meshes, in one or two doped cells, the semilocal permittivities, stiffnesses and e33 moved by 0.2% at most, and the shears' e by under 2%, but the one k-point splits tetragonal HfO2's two equal principal values by up to 6%.", "In 16 polar cells VASP, along our DFT code's patterns of shifts, differed on average by 2.9% in the ions' part of ε33, 3.7% in e33 and 0.6% in C33.", "In 3 doped hafnias, the standard deviation between two or three quasi-random arrangements was 0 to 2% in the monoclinic phase's mean static permittivity, 1 to 5% in the polar one's, 18 to 39% in the tetragonal one's and 7 to 43% in e33.", "In 5 doped zirconias, the standard deviation between two or three quasi-random arrangements was 0 to 1% in the monoclinic phase's mean static permittivity, 1 to 10% in the polar one's, 2 to 7% in the tetragonal one's and 3 to 32% in e33."], "doubts": ["Some of these results are doubtful; see the notes after them."], "phases": {"polar orthorhombic (Pca2₁)": {"mean_static_permittivity": {"r²SCAN+rVV10": 20.7, "r²SCAN": 21.4, "PBEsol": 22.1, "LDA": 21.2, "HSE06": 20.7}, "static_permittivity_11_22_33": {"r²SCAN+rVV10": [19.0, 21.0, 22.2], "r²SCAN": [19.7, 21.7, 22.7], "PBEsol": [20.4, 22.8, 23.1], "LDA": [19.3, 21.9, 22.4], "HSE06": [19.1, 20.9, 22.1]}, "mean_optical_permittivity": {"r²SCAN+rVV10": 4.82, "r²SCAN": 4.8, "PBEsol": 5.37, "LDA": 5.45, "HSE06": 4.45}, "e33_C_per_m2": {"r²SCAN+rVV10": -1.14, "r²SCAN": -1.05, "PBEsol": -1.05, "LDA": -1.18, "HSE06": -1.1}, "e31_C_per_m2": {"r²SCAN+rVV10": -1.19, "r²SCAN": -1.34, "PBEsol": -1.12, "LDA": -0.99, "HSE06": -1.36}, "e32_C_per_m2": {"r²SCAN+rVV10": -1.22, "r²SCAN": -1.15, "PBEsol": -1.14, "LDA": -1.25, "HSE06": -1.12}, "e15_C_per_m2": {"r²SCAN+rVV10": -0.18, "r²SCAN": -0.22, "PBEsol": -0.16, "LDA": -0.13, "HSE06": -0.23}, "e24_C_per_m2": {"r²SCAN+rVV10": 0.48, "r²SCAN": 0.48, "PBEsol": 0.53, "LDA": 0.57, "HSE06": 0.44}, "d33_pm_per_V": {"r²SCAN+rVV10": -1.7, "r²SCAN": -1.4, "PBEsol": -1.6, "LDA": -1.9, "HSE06": -1.6}, "d31_pm_per_V": {"r²SCAN+rVV10": -1.8, "r²SCAN": -2.6, "PBEsol": -1.7, "LDA": -0.8, "HSE06": -2.9}, "d32_pm_per_V": {"r²SCAN+rVV10": -1.9, "r²SCAN": -1.5, "PBEsol": -1.9, "LDA": -2.3, "HSE06": -1.3}, "d15_pm_per_V": {"r²SCAN+rVV10": -2.3, "r²SCAN": -3.0, "PBEsol": -2.2, "LDA": -1.6, "HSE06": -3.4}, "d24_pm_per_V": {"r²SCAN+rVV10": 5.8, "r²SCAN": 5.9, "PBEsol": 6.9, "LDA": 7.2, "HSE06": 5.4}, "d33f_pm_per_V": {"r²SCAN+rVV10": -2.87, "r²SCAN": -2.67, "PBEsol": -2.78, "LDA": -3.01, "HSE06": -2.81}, "C11_C22_C33_GPa": {"r²SCAN+rVV10": [370, 386, 394], "r²SCAN": [353, 383, 392], "PBEsol": [352, 366, 374], "LDA": [383, 384, 392], "HSE06": [345, 387, 394]}, "C23_C13_C12_GPa": {"r²SCAN+rVV10": [136, 117, 149], "r²SCAN": [134, 109, 141], "PBEsol": [133, 116, 145], "LDA": [142, 131, 161], "HSE06": [133, 103, 137]}, "C44_C55_C66_GPa": {"r²SCAN+rVV10": [83, 76, 110], "r²SCAN": [81, 71, 106], "PBEsol": [77, 71, 103], "LDA": [81, 77, 111], "HSE06": [82, 69, 105]}, "Hill_bulk_and_shear_moduli_GPa": {"r²SCAN+rVV10": [217, 101], "r²SCAN": [210, 98], "PBEsol": [209, 94], "LDA": [225, 100], "HSE06": [207, 98]}, "gap_eV": {"r²SCAN+rVV10": 2.07, "r²SCAN": 2.04, "PBEsol": 1.04, "LDA": 0.93, "HSE06": 3.94}, "lattice_constants_A": {"r²SCAN+rVV10": [5.204, 4.99, 5.042], "r²SCAN": [5.221, 5.003, 5.057], "PBEsol": [5.2, 4.988, 5.039], "LDA": [5.151, 4.947, 4.993], "HSE06": [5.22, 5.006, 5.059]}, "what_explains_them_in_r²SCAN+rVV10": {"volume_per_cation_site_A3": 32.74, "density_g_per_cm3": 9.824, "by_element": {"Cr": {"coordination": 5.8, "bond_A": 2.013, "bader_charge_e": 1.88, "mean_born_charge_e": 3.37, "shift_against_O_pm_per_MV_per_cm": 0.48, "shift_against_O_pm_per_percent_of_strain": -0.45}, "Hf": {"coordination": 6.5, "bond_A": 2.119, "bader_charge_e": 2.72, "mean_born_charge_e": 5.17, "shift_against_O_pm_per_MV_per_cm": 0.74, "shift_against_O_pm_per_percent_of_strain": -0.89}, "O": {"coordination": 3.3, "bond_A": 2.105, "bader_charge_e": -1.35, "mean_born_charge_e": -2.55}}, "largest_shear_stress_that_the_held_shape_leaves_GPa": 1.2, "anions'_mean_polar_shift_A": 0.206, "moment_muB": 12.0, "vacancies'_and_guest_anions'_sites": [{"what": "anion vacancy", "bonded_sites": ["Cr", "Hf", "Hf"], "nearest_dopant_A": 2.1, "nearest_vacancy_A": 2.7}, {"what": "anion vacancy", "bonded_sites": ["Cr", "Hf", "Hf"], "nearest_dopant_A": 2.1, "nearest_vacancy_A": 2.7}], "effective_polar_frequency_per_cm": 309, "ions'_part_of_the_permittivity_33": {"linear": 17.3, "between fields of ±1 MV/cm": 17.4}, "with_the_ions_clamped": {"e33_C_per_m2": 0.47, "C33_GPa": 448}, "ions'_part_of_e33_C_per_m2": {"linear": -1.61, "between strains of ±0.5%": -1.62}}}, "tetragonal (P4₂/nmc)": {"mean_static_permittivity": {"r²SCAN+rVV10": 24.3, "r²SCAN": 25.5, "PBEsol": 27.0, "HSE06": 25.1}, "static_permittivity's_principal_values": {"r²SCAN+rVV10": [20.3, 25.8, 26.7], "r²SCAN": [20.7, 27.2, 28.4], "PBEsol": [21.9, 28.9, 30.2], "HSE06": [19.8, 26.1, 29.5]}, "mean_optical_permittivity": {"r²SCAN+rVV10": 4.85, "r²SCAN": 4.82, "PBEsol": 5.42, "HSE06": 4.48}, "Hill_bulk_and_shear_moduli_GPa": {"r²SCAN+rVV10": [214, 90]}, "gap_eV": {"r²SCAN+rVV10": 1.35, "r²SCAN": 1.43, "PBEsol": 0.43, "LDA": 0.19, "HSE06": 3.38}, "lattice_constants_A": {"r²SCAN+rVV10": [5.109, 5.026, 5.063], "r²SCAN": [5.127, 5.038, 5.077], "PBEsol": [5.107, 5.021, 5.062], "LDA": [5.057, 4.976, 5.016], "HSE06": [5.127, 5.04, 5.079]}, "share_of_Hf_and_Zr_with_eight_bonds_of_those_that_vacancies_allow": {"r²SCAN+rVV10": 0.38, "r²SCAN": 0.38, "PBEsol": 0.38, "LDA": 0.38, "HSE06": 0.38}, "no_value": {"LDA": "Its gap is under 0.3 eV, so no response was calculated."}, "what_explains_them_in_r²SCAN+rVV10": {"volume_per_cation_site_A3": 32.5, "density_g_per_cm3": 9.895, "by_element": {"Cr": {"coordination": 5.2, "bond_A": 1.981, "bader_charge_e": 1.86, "mean_born_charge_e": 3.34, "shift_against_O_pm_per_MV_per_cm": 0.61}, "Hf": {"coordination": 6.5, "bond_A": 2.124, "bader_charge_e": 2.72, "mean_born_charge_e": 5.19, "shift_against_O_pm_per_MV_per_cm": 0.89}, "O": {"coordination": 3.3, "bond_A": 2.109, "bader_charge_e": -1.35, "mean_born_charge_e": -2.56}}, "largest_shear_stress_that_the_held_shape_leaves_GPa": 2.2, "anions'_mean_tetragonal_shift_along_a_b_c_A": [0.26, 0.05, 0.04], "moment_muB": 12.0, "vacancies'_and_guest_anions'_sites": [{"what": "anion vacancy", "bonded_sites": ["Cr", "Cr", "Hf", "Hf"], "nearest_dopant_A": 2.1, "nearest_vacancy_A": 3.2}, {"what": "anion vacancy", "bonded_sites": ["Cr", "Hf", "Hf", "Hf"], "nearest_dopant_A": 2.1, "nearest_vacancy_A": 3.2}], "effective_polar_frequency_per_cm": 280, "ions'_part_of_the_permittivity_33": {"linear": 21.5, "between fields of ±1 MV/cm": 21.5}}}, "monoclinic (P2₁/c)": {"mean_static_permittivity": {"r²SCAN+rVV10": 16.5, "r²SCAN": 16.9, "PBEsol": 17.6, "LDA": 17.0, "HSE06": 16.3}, "static_permittivity's_principal_values": {"r²SCAN+rVV10": [14.1, 17.1, 18.2], "r²SCAN": [14.5, 17.5, 18.6], "PBEsol": [15.1, 18.4, 19.4], "LDA": [14.6, 17.8, 18.7], "HSE06": [14.1, 16.8, 17.9]}, "mean_optical_permittivity": {"r²SCAN+rVV10": 4.65, "r²SCAN": 4.62, "PBEsol": 5.19, "LDA": 5.41, "HSE06": 4.28}, "Hill_bulk_and_shear_moduli_GPa": {"r²SCAN+rVV10": [208, 97]}, "gap_eV": {"r²SCAN+rVV10": 1.62, "r²SCAN": 1.66, "PBEsol": 0.55, "LDA": 0.34, "HSE06": 3.58}, "lattice_constants_A": {"r²SCAN+rVV10": [5.262, 5.093, 5.123], "r²SCAN": [5.285, 5.111, 5.127], "PBEsol": [5.262, 5.092, 5.121], "LDA": [5.21, 5.043, 5.082], "HSE06": [5.286, 5.121, 5.123]}, "what_explains_them_in_r²SCAN+rVV10": {"angles_deg": [90.0, 90.0, 99.1], "volume_per_cation_site_A3": 33.89, "density_g_per_cm3": 9.491, "by_element": {"Cr": {"coordination": 5.5, "bond_A": 1.997, "bader_charge_e": 1.87, "mean_born_charge_e": 3.31, "shift_against_O_pm_per_MV_per_cm": 0.45}, "Hf": {"coordination": 6.5, "bond_A": 2.115, "bader_charge_e": 2.71, "mean_born_charge_e": 5.1, "shift_against_O_pm_per_MV_per_cm": 0.48}, "O": {"coordination": 3.3, "bond_A": 2.102, "bader_charge_e": -1.35, "mean_born_charge_e": -2.52}}, "largest_shear_stress_that_the_held_shape_leaves_GPa": 1.0, "moment_muB": 12.0, "vacancies'_and_guest_anions'_sites": [{"what": "anion vacancy", "bonded_sites": ["Cr", "Hf", "Hf"], "nearest_dopant_A": 2.1, "nearest_vacancy_A": 2.8}, {"what": "anion vacancy", "bonded_sites": ["Cr", "Hf", "Hf"], "nearest_dopant_A": 2.0, "nearest_vacancy_A": 2.8}], "effective_polar_frequency_per_cm": 353, "ions'_part_of_the_permittivity_33": {"linear": 12.4, "between fields of ±1 MV/cm": 12.5}}}}, "changes": {"from": "HfO2, stress-free", "the polar phase's mean static permittivity": {"r²SCAN+rVV10": -0.2, "r²SCAN": -0.2, "PBEsol": -0.2, "LDA": 0.1, "HSE06": -0.1, "methods_agree_on_the_sign": "too close to tell"}, "the polar phase's e33, in C/m²": {"r²SCAN+rVV10": 0.26, "r²SCAN": 0.22, "PBEsol": 0.29, "LDA": 0.29, "HSE06": 0.2, "methods_agree_on_the_sign": "yes"}, "the polar phase's d33 with its plane clamped, in pm/V": {"r²SCAN+rVV10": 0.55, "r²SCAN": 0.43, "PBEsol": 0.64, "LDA": 0.63, "HSE06": 0.3, "methods_agree_on_the_sign": "yes"}, "the tetragonal phase's mean static permittivity": {"r²SCAN+rVV10": -55.3, "r²SCAN": -96.6, "PBEsol": -58.4, "HSE06": -56.2, "methods_agree_on_the_sign": "yes"}, "the monoclinic phase's mean static permittivity": {"r²SCAN+rVV10": -0.8, "r²SCAN": -0.7, "PBEsol": -0.6, "LDA": -0.5, "HSE06": -0.7, "methods_agree_on_the_sign": "yes"}}, "r²SCAN+rVV10_structure_of_the_polar_phase": {"cell_A": [[10.408, 0.0, 0.0], [0.0, 9.981, 0.0], [0.0, 0.0, 10.085]], "fractional_positions": {"Cr": "0.0018 0.9811 0.9933; 0.7947 0.4952 0.7416; 0.4633 0.5000 0.4786; 0.5118 0.2790 0.2639", "Hf": "0.9797 0.9911 0.5044; 0.0190 0.7600 0.7543; 0.0143 0.7676 0.2460; 0.9786 0.4889 0.0019; 0.9907 0.4967 0.5004; 0.0126 0.2480 0.7546; 0.0139 0.2551 0.2550; 0.7675 0.9840 0.7669; 0.7586 0.9872 0.2486; 0.7301 0.7376 0.9861; 0.7330 0.7534 0.5009; 0.7639 0.4895 0.2643; 0.7237 0.2711 0.0160; 0.7413 0.2757 0.5299; 0.4950 0.9810 0.9809; 0.4863 0.9964 0.5017; 0.5171 0.7360 0.7341; 0.5176 0.7600 0.2450; 0.4742 0.4859 0.0065; 0.5047 0.2668 0.7435; 0.2698 0.9892 0.7492; 0.2769 0.0000 0.2429; 0.2356 0.7601 0.0005; 0.2341 0.7646 0.4954; 0.2635 0.4924 0.7454; 0.2612 0.4920 0.2484; 0.2276 0.2541 0.0015; 0.2381 0.2605 0.4985", "O": "0.8742 0.8491 0.8849; 0.8831 0.8572 0.6326; 0.8666 0.8538 0.3797; 0.8891 0.8984 0.1317; 0.9377 0.5909 0.8236; 0.8188 0.5886 0.5685; 0.9347 0.5931 0.3208; 0.8154 0.5875 0.0819; 0.8508 0.3582 0.8829; 0.8978 0.3660 0.6343; 0.8672 0.3568 0.3864; 0.8770 0.3492 0.1342; 0.9267 0.0900 0.8476; 0.8244 0.1034 0.6045; 0.9054 0.1027 0.3348; 0.6155 0.8661 0.8609; 0.6367 0.8922 0.6205; 0.6187 0.9052 0.3690; 0.6392 0.8913 0.1111; 0.6857 0.6350 0.8180; 0.5652 0.6493 0.5579; 0.6834 0.6645 0.3177; 0.5606 0.6586 0.0661; 0.5863 0.3516 0.9066; 0.6589 0.3797 0.6718; 0.6184 0.3809 0.3971; 0.6183 0.4069 0.1435; 0.6735 0.1033 0.9129; 0.5794 0.1588 0.5767; 0.6673 0.1597 0.1881; 0.3716 0.8536 0.8735; 0.3842 0.8545 0.6214; 0.3694 0.8645 0.3705; 0.3884 0.8555 0.1202; 0.4334 0.5803 0.8215; 0.3176 0.5935 0.5626; 0.4324 0.5930 0.3107; 0.3077 0.5853 0.0688; 0.3504 0.3530 0.8709; 0.3901 0.3646 0.6191; 0.3676 0.3644 0.3729; 0.3764 0.3444 0.1264; 0.4414 0.0868 0.8117; 0.3224 0.0959 0.5746; 0.4396 0.1084 0.3278; 0.3376 0.0922 0.0622; 0.1236 0.8991 0.8731; 0.1338 0.8989 0.6235; 0.1137 0.9029 0.3731; 0.1411 0.8949 0.1237; 0.1873 0.6627 0.8192; 0.0703 0.6640 0.5732; 0.1814 0.6655 0.3172; 0.0598 0.6657 0.0659; 0.1061 0.3887 0.8746; 0.1390 0.3926 0.6226; 0.1173 0.3954 0.3736; 0.1254 0.3923 0.1247; 0.1826 0.1555 0.8201; 0.0687 0.1600 0.5696; 0.1827 0.1607 0.3194; 0.0627 0.1471 0.0776"}}, "notes_on_the_results": {"doubts": ["In every method the tetragonal cell has distorted with the cell's own period, and only 38% of the Hf and Zr that could have eight bonds keep them. That can halve its permittivity.", "In PBEsol the tetragonal phase's gap is under 0.6 eV, where a functional's error in the gap can weigh heavily on the responses.", "In PBEsol and LDA the monoclinic phase's gap is under 0.6 eV, where a functional's error in the gap can weigh heavily on the responses."]}, "run_times": ["one phase's search with PET-MAD, and its r²SCAN+rVV10 relaxations in our DFT code, 6 runs (94 atoms): 1,824 to 9,104 s each on 8 vCPUs (AMD EPYC).", "r²SCAN+rVV10 relaxations and responses to fields and strains, for 3 phases, in our DFT code (94 atoms): 577 s on one H200.", "the phases relaxed again in r²SCAN, in our DFT code, with steps from PET-MAD (94 atoms): 622 s on 8 vCPUs (AMD EPYC).", "r²SCAN relaxations and responses to fields and strains, for 3 phases, in our DFT code (94 atoms): 354 s on one H200.", "the phases relaxed again in PBEsol, in our DFT code, with steps from PET-MAD (94 atoms): 406 s on 8 vCPUs (AMD EPYC).", "PBEsol relaxations and responses to fields and strains, for 3 phases, in our DFT code (94 atoms): 194 s on one H200.", "the phases relaxed again in LDA, in our DFT code, with steps from PET-MAD (94 atoms): 466 s on 8 vCPUs (AMD EPYC).", "LDA relaxations and responses to fields and strains, for 3 phases, in our DFT code (94 atoms): 132 s on one H200.", "HSE06 relaxations and responses to fields and strains, for 3 phases, in our DFT code (94 atoms): 1,286 s on one H200."]}